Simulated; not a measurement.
{"formula": "BaAsSe2", "space_group": "C2", "property": "spin–orbit splittings at the band edges", "method": {"name": "r²SCAN with spin–orbit coupling", "program": "dft", "known_error": "In our tests on 11 semiconductors with no atom heavier than tellurium, r²SCAN's split-off energies were typically 5% under the measured ones (in Carrier and Wei, arXiv:cond-mat/0403409), while its gaps are usually too narrow, and its spin splittings have had only one test against measurement (Sakano et al., arXiv:1205.3005)."}, "notes": ["The bands, and so the gap, were made self-consistent with spin–orbit coupling, with no atom moved.", "Coordinates of k are in the reciprocal axes of the conventional cell.", "The remaining notes are on the crystal's structure and ground state.", "The gap in r²SCAN+rVV10 is typically 20 to 30% too narrow, by our tests."], "values": {"r²SCAN_gap_without_the_coupling_eV": 1.46, "r²SCAN_gap_with_the_coupling_eV": 1.43, "valence_top_at": "near k = (0, 0, 0.04)", "conduction_bottom_at": "zone-boundary point k = (0.5, 0.5, 0)", "valence_spin_splitting_meV": 9, "valence_spin_splitting_coefficient_α_eV_Å": 0.14, "conduction_spin_splitting_meV": 0, "conduction_spin_splitting_coefficient_α_eV_Å": 0.11}, "structure": {"cell": {"a": 12.463, "b": 6.481, "c": 6.125, "beta": 91.24}, "sites": [["Ba", "4c", 0.1818, 0, 0.2499], ["As", "4c", 0.0172, 0.5357, 0.6987], ["Se", "4c", 0.0799, 0.879, 0.7483], ["Se", "4c", 0.1743, 0.5029, 0.2437]], "relaxed_in": "r²SCAN+rVV10", "starting_structure": "a calculated one from the Alexandria database"}, "ground_state": {"method": "r²SCAN+rVV10", "program": "dft", "energy_above_hull_meV_per_atom": 77, "magnetic_order": "none"}, "notes_on_the_results": {"notes": ["Without the coupling, neither edge is a threefold level that lies clear of the other bands, so no split-off energy is given.", "Spins at the valence edge: the band's two branches lie 9.2 meV apart. The edge lies 0.043 Å⁻¹ from Γ, where time reversal makes them meet, and 2.7 meV higher than the band there. Near Γ they part by 2αk, with a linear coefficient α of 0.14 eV Å roughly along [1 0 −2], 0.06 along [0 1 0], and next to nothing at right angles to both. The spins point towards the point or away from it, in a radial pattern, one way where k lies roughly along [1 0 1] and the other way where it lies across that. Their component along any one axis makes up at most 82% of their squared length, with each direction of k weighted by its splitting squared. Rashba's pattern makes up 3% of the spins' squared length, with the same weights.", "Spins at the conduction edge: the band's two branches lie within 1 meV of each other. Near the zone-boundary point k = (0.5, 0.5, 0) they part by 2αk, with a linear coefficient α of 0.11 eV Å along [3 −2 1], 0.05 roughly along [1 3 −1], and next to nothing at right angles to both. The spins mix Rashba's pattern with a radial one. Their component along any one axis makes up at most 77% of their squared length, with each direction of k weighted by its splitting squared. The points that are equivalent to it, or nearly, have other axes, and over them all the share is 66%. Rashba's pattern makes up 61% of the spins' squared length, with the same weights."]}, "run_times": {"this_property": ["r²SCAN single point, 2 runs (8 atoms): 10 s (48 k-points) and 18 s (144 k-points) on 4 vCPUs (AMD EPYC).", "r²SCAN single point with band energies, 2 runs (8 atoms, 48 k-points): 26 s (bands at 55 k-points) and 41 s (bands at 92 k-points) on 4 vCPUs (AMD EPYC).", "r²SCAN+SOC single point with band energies (8 atoms, 48 k-points, with a search for the band edges over many further k-points): 31 s on 16 vCPUs (AMD EPYC).", "Together these used 15 vCPU-minutes."]}}